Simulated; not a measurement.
{"formula": "C18H15IO", "space_group": "P2_1", "property": "relaxed structure and formation energy", "method": {"name": "r²SCAN+rVV10", "program": "dft", "known_error": "On molecular and organic crystals with hydrogen in our tests, none with a Hubbard U, it put 14 formation energies 0.1 eV per atom below their measured enthalpies, and made volumes 5% too small, on average. Its competing phases and elements may have used any of our builds. Put on one zero, their energies agreed within 0.13 meV per atom in nine of ten, but about one magnetic run in fifty ended in another state."}, "notes": ["The values with spin–orbit coupling rest on a further run, with no atom moved. All the others leave it out.", "The hull is built from a list of measured and predicted phases of these elements, in the same method. Most of those were relaxed by a learned potential and then loosely by DFT, which in a few left the potential's cell as it was.", "The formation energy leaves out zero-point energy, which matters with so much hydrogen.", "The cohesive energy is relative to free atoms, and not to free molecules.", "An organic compound can lie far above the hull and still keep, since its bonds change only over high barriers.", "The groups are judged by their atoms' distances, and leave out bonds to metals.", "A label such as C1 counts that element's sites, in the structure's order.", "The formation energy is relative to graphite, H₂ molecules, O₂ molecules and solid I₂.", "Our list of phases has no other structure of this formula, so none was compared.", "In a crystal of molecules, the gap in r²SCAN+rVV10 was typically 35 to 45% narrower than by G₀W₀ in our tests."], "structure": {"cell": {"a": 8.12, "b": 9.721, "c": 9.101, "beta": 101.74}, "sites": [["C", "2a", 0.0249, 0, 0.4435], ["C", "2a", 0.0394, 0.8817, 0.3619], ["C", "2a", 0.0442, 0.3031, 0.2411], ["C", "2a", 0.0578, 0.3809, 0.0988], ["C", "2a", 0.1596, 0.0448, 0.5532], ["C", "2a", 0.1899, 0.806, 0.3892], ["C", "2a", 0.2047, 0.6854, 0.3045], ["C", "2a", 0.2138, 0.5839, 0.2294], ["C", "2a", 0.2272, 0.4602, 0.1407], ["C", "2a", 0.2282, 0.2935, 0.3248], ["C", "2a", 0.3041, 0.4873, 0.0047], ["C", "2a", 0.3096, 0.971, 0.5808], ["C", "2a", 0.3204, 0.6197, 0.952], ["C", "2a", 0.3251, 0.8525, 0.4996], ["C", "2a", 0.3543, 0.3755, 0.9279], ["C", "2a", 0.382, 0.6407, 0.8218], ["C", "2a", 0.416, 0.3963, 0.7982], ["C", "2a", 0.4284, 0.5291, 0.7437], ["H", "2a", 0.0113, 0.702, 0.7869], ["H", "2a", 0.0321, 0.8582, 0.6928], ["H", "2a", 0.0652, 0.3475, 0.7242], ["H", "2a", 0.067, 0.3107, 0.0076], ["H", "2a", 0.0926, 0.5568, 0.578], ["H", "2a", 0.147, 0.1364, 0.6179], ["H", "2a", 0.2472, 0.3463, 0.4335], ["H", "2a", 0.273, 0.1879, 0.3415], ["H", "2a", 0.2852, 0.7072, 0.0128], ["H", "2a", 0.3468, 0.2723, 0.9709], ["H", "2a", 0.3946, 0.7446, 0.7828], ["H", "2a", 0.415, 1.004, 0.6669], ["H", "2a", 0.4416, 0.7946, 0.5217], ["H", "2a", 0.4569, 0.3087, 0.7407], ["H", "2a", 0.4759, 0.5447, 0.6418], ["O", "2a", 0.3283, 0.3582, 0.2309], ["I", "2a", 0.1595, 0.0034, 0.993]], "relaxed_in": "r²SCAN+rVV10", "before_relaxation": {"source": "a measured one from the Crystallography Open Database", "space_group": "P2_1", "cell": {"a": 8.197, "b": 9.822, "c": 9.287, "beta": 101.54}, "sites": [["C", "2a", 0.0266, 0, 0.4381], ["C", "2a", 0.0406, 0.8826, 0.3573], ["C", "2a", 0.0485, 0.3105, 0.2421], ["C", "2a", 0.0606, 0.3854, 0.1003], ["C", "2a", 0.16, 0.0432, 0.546], ["C", "2a", 0.189, 0.8073, 0.3841], ["C", "2a", 0.204, 0.6873, 0.2998], ["C", "2a", 0.2142, 0.5877, 0.226], ["C", "2a", 0.2281, 0.4638, 0.1394], ["C", "2a", 0.2314, 0.2986, 0.3204], ["C", "2a", 0.3038, 0.4901, 0.005], ["C", "2a", 0.3075, 0.969, 0.5731], ["C", "2a", 0.3177, 0.6208, 0.9516], ["C", "2a", 0.3222, 0.8516, 0.493], ["C", "2a", 0.3564, 0.379, 0.9313], ["C", "2a", 0.3799, 0.6409, 0.8237], ["C", "2a", 0.419, 0.3995, 0.8045], ["C", "2a", 0.4293, 0.5305, 0.7498], ["H", "2a", 0.0029, 0.7196, 0.7789], ["H", "2a", 0.0168, 0.8635, 0.6985], ["H", "2a", 0.0505, 0.3535, 0.7162], ["H", "2a", 0.0723, 0.3152, 0.025], ["H", "2a", 0.0741, 0.5508, 0.5805], ["H", "2a", 0.1501, 0.1232, 0.6011], ["H", "2a", 0.2487, 0.3435, 0.4177], ["H", "2a", 0.2636, 0.2017, 0.335], ["H", "2a", 0.2849, 0.6969, 0.0023], ["H", "2a", 0.3493, 0.2894, 0.9681], ["H", "2a", 0.3883, 0.7305, 0.7872], ["H", "2a", 0.3985, 0.9987, 0.6465], ["H", "2a", 0.4231, 0.8011, 0.5122], ["H", "2a", 0.4549, 0.3239, 0.7551], ["H", "2a", 0.4701, 0.5442, 0.6621], ["O", "2a", 0.3299, 0.3643, 0.2285], ["I", "2a", 0.1538, 0.0064, 0.9877]]}}, "values": {"formation_energy_eV_per_atom": 0.021, "energy_above_hull_meV_per_atom": 234, "cohesive_energy_eV_per_atom": 5.07, "band_gap_eV": 3.89, "gap_is_direct": true, "least_direct_gap_eV": 3.89, "density_g_per_cm3": 1.77, "volume_Å3_per_atom": 10.05, "magnetic_order": "none", "formation_energy_with_spin_orbit_eV_per_atom": 0.022, "band_gap_with_spin_orbit_eV": 3.8, "least_direct_gap_with_spin_orbit_eV": 3.8, "covalent_groups_of_non_metals_per_formula_unit": {"C18H15IO": 1}, "dimensions_of_bonding": 0, "is_polar": true, "nearest_neighbours_Å": {"C–H": 1.08, "C–C": 1.21, "C–O": 1.43, "C–I": 2.15}, "neighbours": {"C1, C2, C5, C12, C13, C14, C15, C16, C17 and C18": "1 H at 1.08 to 1.09 Å and 2 C at 1.39 to 1.41 Å (C–C–C 120°)", "C3": "2 H at 1.09 Å (109° apart) and 2 C at 1.52 and 1.54 Å (C–C–C 103°)", "C4": "1 H at 1.09 Å, 2 C at 1.52 and 1.56 Å (C–C–C 105°) and 1 I at 2.15 Å", "C6 and C11": "3 C at 1.39 to 1.52 Å", "C7 and C8": "2 C (1 at 1.21 and 1 at 1.42 to 1.46 Å) (178 to 179° apart)", "C9": "1 O at 1.43 Å and 3 C (1 at 1.46, 1 at 1.52 and 1 at 1.56 Å)", "C10": "2 H at 1.09 and 1.10 Å (109° apart), 1 O at 1.44 Å and 1 C at 1.54 Å (O–C–C 107°)", "H1, H2, H3, H4, H5, H6, H7, H8, H9, H10, H11, H12, H13, H14 and H15": "1 C at 1.08 to 1.10 Å", "O": "2 C at 1.43 and 1.44 Å (108° apart)", "I": "1 C at 2.15 Å"}, "lowest_mixture_of_other_formulas": [{"formula": "CH4", "space_group": "I-43m", "share_of_atoms": 0.452, "formation_energy_eV_per_atom": -0.258, "structure_is_from": "the Materials Project"}, {"formula": "C", "share_of_atoms": 0.424}, {"formula": "(H3O)I·2H2O", "space_group": "Cc", "share_of_atoms": 0.105, "formation_energy_eV_per_atom": -0.923, "structure_is_by_analogy": true}, {"formula": "I2", "share_of_atoms": 0.019}], "energy_above_that_mixture_meV_per_atom": 234}, "measured": ["Measured at 103 K: a = 8.197 Å, b = 9.822 Å, c = 9.287 Å and β = 101.54° (Journal of Organic Chemistry, 2011; COD 4026195). The relaxed volume is 4.0% smaller. In the measured cell, the relaxed fractional coordinates put every atom but H within 0.09 Å of its measured place, and every H within 0.23 Å. A measured place of H is often rough, above all where it was found with X-rays, which hardly see H and put it too near the atom that it is bonded to."], "notes_on_the_results": {"notes": ["DFT reaches this structure both by itself and after a learned potential has taken the relaxation's first steps. No distortion of lower symmetry was looked for, except any that an order of spins or orbitals brings, so the crystal may be unstable against one.", "The strongest bonds, judged by their lengths, form separate C₁₈H₁₅OI groups, and the shortest contact between those is H–H at 2.42 Å. Between atoms other than H it is C–O at 3.27 Å.", "No moments survive from a start with parallel spins.", "The band gap is direct, at a point near k = (0.41, 0.41, −0.47). The valence bands are as high at a point near k = (0, 0.33, 0.5), to within 0.01 eV. Here k is in the reciprocal axes of the conventional cell."]}, "run_times": {"relaxation_and_ground_state": ["The learned potential PET-MAD, first guess at the structure, which DFT may not use (70 atoms): 1.9 min on 4 vCPUs (AMD EPYC).", "r²SCAN+rVV10 single point, 3 runs (70 atoms): from 7 s (12 k-points) to 16 s (16 k-points, spin-polarised) on 16 vCPUs (AMD EPYC), summing to 36 s.", "r²SCAN+rVV10 relaxation, 3 runs (70 atoms): from 27 s (60 k-points, 2 steps) to 44 s (12 k-points, 12 steps) on 16 vCPUs, summing to 1.8 min.", "r²SCAN+rVV10 single point with band energies, 3 runs (70 atoms, 16 k-points): from 42 s (bands at 24 k-points) to 79 s (bands at 58 k-points) on 16 vCPUs, summing to 2.8 min.", "r²SCAN+rVV10+SOC single point with band energies (70 atoms, 12 k-points, bands at 14 k-points): 33 s on 16 vCPUs (AMD EPYC).", "Together these used 99 vCPU-minutes."]}}